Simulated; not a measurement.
{"series": "Fluorite oxides with 4 Al on cation sites and 4 Nb on cation sites, in a cell of 32 formula units, stress-free", "what_changes": "the host", "about": "These values are gathered from the members' own records, and the series may have further members that aren't given here. A pair of members is compared in the methods that have both. The methods disagree on it if two put it in opposite orders, each by more than any stated margin, and it's otherwise too close to tell if one is within that margin. Signs are counted likewise. A percentage is null where the mean size is within the margin. Agreement between methods doesn't show that they're right.", "quantities": [{"quantity": "the monoclinic (P2₁/c) phase's energy over the polar phase's, in meV per formula unit"}, {"quantity": "the polar phase's gap, in eV", "methods_and_checks": ["DFT, from structures that the learned potential PET-MAD proposed. Each semilocal functional has its own relaxations, and any other method is a single point on those of r²SCAN+rVV10. The gap counts a defect's level. The nearest checks against measurements follow. The HSE06 gap, against a film of Hf0.5Zr0.5O2: 6% too high on 1 value (mark 10%). This met our marks."], "members": [{"member": "Hf0.5Zr0.5O2", "r²SCAN+rVV10": 3.47, "r²SCAN": 3.55, "PBEsol": 3.07, "LDA": 2.98}, {"member": "HfO2", "note": "The polar phase isn't kept in r²SCAN.", "r²SCAN+rVV10": 3.48, "PBEsol": 3.08, "LDA": 2.97}, {"member": "ZrO2", "r²SCAN+rVV10": 3.52, "r²SCAN": 3.58, "PBEsol": 3.1, "LDA": 3.0}], "agreement": {"margin": 0.03, "all methods": {"on_each_member's_sign": {"agree": 3, "disagree": 0}, "on_each_pair's_order": {"agree": 0, "disagree": 0, "too_close_to_tell": 3}}, "PBEsol against r²SCAN+rVV10": {"on_each_member's_sign": {"agree": 3, "disagree": 0}, "on_each_pair's_order": {"agree": 0, "disagree": 0, "too_close_to_tell": 3}, "mean_difference": -0.407, "mean_absolute_difference_as_percent_of_the_mean_size": 11.7, "mean_absolute_difference_in_changes_between_members_as_percent_of_their_mean_size": 40.0}, "LDA against r²SCAN+rVV10": {"on_each_member's_sign": {"agree": 3, "disagree": 0}, "on_each_pair's_order": {"agree": 0, "disagree": 0, "too_close_to_tell": 3}, "mean_difference": -0.507, "mean_absolute_difference_as_percent_of_the_mean_size": 14.5, "mean_absolute_difference_in_changes_between_members_as_percent_of_their_mean_size": 60.0}, "r²SCAN against r²SCAN+rVV10": {"on_each_member's_sign": {"agree": 2, "disagree": 0}, "on_each_pair's_order": {"agree": 0, "disagree": 0, "too_close_to_tell": 1}, "mean_difference": 0.07, "mean_absolute_difference_as_percent_of_the_mean_size": 2.0, "mean_absolute_difference_in_changes_between_members_as_percent_of_their_mean_size": 40.0}}}, {"quantity": "the barrier on the lowest free path found, in meV per formula unit"}]}